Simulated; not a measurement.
{"material": "amorphous SiO₂/largely crystalline HfO₂ with an oxide layer of 75% V and 25% Ca", "family": "dipole layers between amorphous silica and largely crystalline hafnia", "design": {"dopant": "Ca", "codopant": "V", "share": 75}, "added_cations_1e14_per_cm2": {"Ca": 1.81, "V": 5.44}, "method": "Learned potentials made this structure. NEP89 quenched the two films, and PET-MAD relaxed them, and then, with every mass set to 25 u, melted the middle of the stack at 5000 K, held it at 3200 K for 4.5 ps, cooled it to 1400 K in 9 ps and then to 100 K, and relaxed it. r²SCAN at 500 eV (PAW, Γ point, dipole correction) then relaxed it for up to 12 steps, towards 0.12 eV/Å. Atoms tagged 0 stayed where the potentials put them, and those tagged 2 moved as one body. The undoped stacks' and crystalline oxides' values were calculated beforehand in the DFT code, with the same PAW files. A threshold shift is the vacuum step of a blank, which is the same stack with a layer of HfO₂, less this stack's.", "check_against_measurements": "This method missed its check: for six elements, differences between mean shifts were 0.32 V off, where 0.25 was allowed and predicting no change gives 0.44. That supports a large change's direction, and not its size. The other quantities are unchecked. No measured shift was compared for Ca. No measured shift was compared for V.", "limits": "There is no silicon channel, gate metal or fixed charge, and the layer was put at the interface by hand. The potentials have no explicit long-range electrostatics. PET-MAD's energies favour large dipoles more than r²SCAN's do, so it probably exaggerates differences between layers. The slab's free faces can set its gap. The melt's height is fixed by an assumed volume for each oxide, which the added thickness mostly repeats.", "note": "This is one small glass. Its step scatters from glass to glass by 0.6 to 1.2 V, depending on the layer, so only the mean of many is a prediction. A state's shares are as the DFT code divides it among the atoms, and another division would give other shares.", "zero_of_the_shifts": "The blank only adds HfO₂ to HfO₂, which should shift nothing, yet its vacuum step lies 0.26 ± 0.05 V from that of the stack with no layer, for an unknown cause. So the zero of these shifts is unsure by about that much, and those from the blank were mostly more negative than the measured ones.", "threshold_shift_of_all_cells_V": {"mean": -0.392, "standard_error": 0.072, "cells": 125, "mean_from_the_stack_with_no_layer": -0.116}, "r2SCAN": {"vacuum_step_hafnia_less_silica_eV": 0.103, "slab_gap_eV": 1.429, "highest_filled_state_shares": {"Si": 0.0, "O": 0.95, "Hf": 0.05, "V": 0.0, "Ca": 0.0}, "lowest_empty_state_shares": {"Si": 0.0, "O": 0.22, "Hf": 0.03, "V": 0.75, "Ca": 0.0}, "threshold_shift_V": -1.944, "largest_force_left_eV_per_angstrom": 0.107, "dopants": {"Ca": {"effective_coordination_number": 5.3, "oxygen_bond_angstrom": 2.42, "share_of_its_oxygens_on_Si": 0.23, "share_of_its_oxygens_on_Hf": 0.77}, "V": {"effective_coordination_number": 4.17, "oxygen_bond_angstrom": 1.733, "share_of_its_oxygens_on_Si": 0.04, "share_of_its_oxygens_on_Hf": 0.88}}, "Si_O_Si_bridges": 45, "oxygens_on_one_Si": 6, "O_O_bonds": 0}, "structure_from_the_learned_potentials": {"cell_angstrom": [10.5, 10.5, 30.0], "elements": "Si O O O O Si Si O O O Si O Si O O Si Si O Si Si O O O O O O O Si O O Si O O O O O O O Si O Si Si O O Si O Si O O O O Si O O O O Si O O O Si O O Si O O Si O O Si Si Si O O O O Hf O O Hf Hf O O O O O Hf O O O O O Hf O O O Hf O O O O O O Hf O O Hf Hf Hf O O O O O Hf O O Hf Hf Hf O O Hf O O Hf O O O O Hf Hf O O Hf O Hf O Hf Hf O Hf Hf O O V O V O O V Ca O O Ca O O V O O O O O V O O O V O", "tags": "1111101001001000110101010100110100111100100110101001001000011110010110111121112112111211121211222122111121221212211111122222212121221122221222221111111111111111111111111", "positions_angstrom": [[8.342, 1.321, 14.555], [6.502, 6.602, 12.762], [2.178, 8.33, 11.442], [8.677, 8.592, 9.962], [6.712, 9.804, 17.07], [1.683, 9.349, 6.095], [9.067, 7.041, 9.735], [3.358, 4.165, 8.691], [4.925, 0.256, 5.853], [8.803, 6.362, 11.2], [9.61, 0.079, 6.28], [5.833, 0.377, 8.32], [3.088, 1.782, 11.642], [0.012, 7.313, 8.972], [5.95, 8.423, 5.524], [5.747, 9.278, 8.59], [8.842, 2.142, 10.097], [10.41, 2.639, 10.198], [7.364, 8.308, 6.368], [5.262, 1.152, 13.636], [2.105, 6.207, 7.939], [10.368, 4.211, 12.239], [8.967, 1.576, 6.102], [7.466, 9.29, 12.066], [4.511, 8.769, 7.644], [5.646, 9.094, 10.157], [7.072, 8.589, 7.951], [4.584, 9.181, 6.05], [8.68, 0.628, 10.604], [2.288, 0.414, 12.041], [1.116, 0.447, 8.4], [4.227, 2.211, 12.784], [8.209, 4.13, 6.792], [3.106, 8.949, 5.372], [8.134, 4.763, 13.27], [4.7, 8.132, 12.183], [5.258, 0.05, 12.446], [4.108, 9.481, 17.026], [8.014, 2.541, 7.024], [8.266, 6.064, 8.692], [8.068, 6.293, 12.693], [0.682, 6.831, 7.567], [0.907, 7.991, 6.489], [10.31, 9.549, 11.882], [5.858, 9.234, 11.752], [1.533, 2.036, 8.386], [8.81, 9.635, 11.171], [8.243, 2.182, 8.596], [2.064, 3.051, 11.862], [2.145, 10.183, 7.407], [6.48, 2.259, 6.616], [1.368, 9.731, 11.346], [10.131, 0.107, 7.837], [10.202, 5.732, 6.911], [6.818, 1.504, 13.967], [7.892, 6.78, 6.198], [8.597, 5.654, 7.142], [3.987, 2.076, 7.426], [8.492, 9.428, 5.96], [1.404, 4.929, 10.163], [0.802, 3.716, 11.038], [3.56, 6.492, 10.18], [8.14, 3.082, 11.227], [5.31, 1.259, 7.057], [0.48, 10.253, 5.401], [3.522, 1.892, 10.077], [3.064, 2.584, 8.624], [1.234, 10.261, 9.835], [8.785, 7.312, 13.688], [2.675, 5.5, 9.258], [3.399, 7.266, 11.621], [8.915, 3.554, 12.599], [2.124, 10.474, 18.881], [4.997, 4.96, 14.789], [1.908, 9.302, 22.814], [5.812, 8.802, 14.784], [3.676, 3.954, 19.263], [0.142, 0.21, 20.868], [8.907, 9.302, 22.812], [5.06, 6.873, 14.114], [0.352, 9.4, 19.462], [3.658, 8.976, 24.627], [3.579, 5.177, 20.88], [6.843, 0.203, 20.922], [5.289, 0.313, 18.979], [1.904, 1.33, 22.612], [1.813, 6.563, 20.477], [3.742, 7.687, 20.621], [2.009, 2.812, 19.794], [5.407, 4.051, 22.812], [0.196, 7.842, 20.793], [8.908, 4.054, 22.816], [5.644, 4.824, 16.756], [4.561, 1.012, 15.064], [3.657, 1.283, 24.567], [0.156, 6.535, 24.577], [3.659, 10.415, 23.096], [0.168, 5.298, 20.991], [7.158, 6.534, 24.572], [1.909, 4.054, 22.811], [3.567, 4.519, 17.142], [7.669, 5.088, 16.486], [5.522, 8.152, 18.795], [5.554, 6.609, 20.404], [0.16, 3.724, 24.626], [3.882, 10.498, 20.937], [5.407, 7.83, 24.202], [0.156, 10.417, 23.097], [8.852, 6.882, 20.582], [7.156, 3.724, 24.628], [0.814, 7.692, 13.772], [0.157, 8.978, 24.626], [8.905, 1.33, 22.616], [8.955, 8.751, 19.12], [1.585, 1.75, 18.232], [1.385, 3.248, 16.683], [7.974, 0.92, 18.702], [7.104, 9.479, 19.236], [3.651, 9.127, 19.194], [8.907, 7.83, 24.203], [8.909, 6.582, 22.618], [3.659, 6.534, 24.574], [5.407, 2.579, 24.202], [5.405, 1.329, 22.616], [0.157, 1.284, 24.569], [9.677, 8.514, 14.897], [7.156, 8.975, 24.627], [3.374, 8.063, 14.692], [5.405, 6.577, 22.619], [7.112, 7.986, 20.686], [8.908, 2.579, 24.202], [1.906, 7.831, 24.206], [5.963, 2.869, 16.989], [7.214, 5.497, 21.011], [0.158, 5.169, 23.103], [5.408, 9.301, 22.81], [3.658, 5.168, 23.101], [7.158, 1.283, 24.573], [5.076, 1.16, 17.015], [7.158, 5.166, 23.101], [1.906, 6.582, 22.622], [1.908, 2.579, 24.198], [7.159, 10.417, 23.099], [3.657, 3.725, 24.626], [3.412, 6.153, 12.8], [9.146, 1.505, 17.718], [0.005, 5.494, 16.746], [5.262, 1.035, 20.672], [2.12, 5.705, 15.413], [0.931, 8.388, 16.14], [1.781, 4.846, 17.001], [3.134, 4.179, 13.873], [4.984, 2.632, 20.226], [8.936, 10.319, 14.539], [0.013, 2.612, 20.98], [1.911, 8.027, 18.987], [8.783, 6.022, 18.759], [8.933, 6.045, 17.09], [10.407, 0.331, 17.657], [8.537, 1.876, 16.08], [5.322, 5.254, 18.821], [1.883, 5.271, 18.72], [8.758, 7.649, 16.447], [1.857, 7.468, 15.053], [5.468, 6.914, 16.314], [3.507, 2.041, 17.775], [9.202, 2.298, 13.57], [5.541, 8.677, 16.449], [10.034, 2.663, 18.604]]}, "structure_after_r2SCAN": {"cell_angstrom": [10.5, 10.5, 30.0], "elements": "Si O O O O Si Si O O O Si O Si O O Si Si O Si Si O O O O O O O Si O O Si O O O O O O O Si O Si Si O O Si O Si O O O O Si O O O O Si O O O Si O O Si O O Si O O Si Si Si O O O O Hf O O Hf Hf O O O O O Hf O O O O O Hf O O O Hf O O O O O O Hf O O Hf Hf Hf O O O O O Hf O O Hf Hf Hf O O Hf O O Hf O O O O Hf Hf O O Hf O Hf O Hf Hf O Hf Hf O O V O V O O V Ca O O Ca O O V O O O O O V O O O V O", "tags": "1111101001001000110101010100110100111100100110101001001000011110010110111121112112111211121211222122111121221212211111122222212121221122221222221111111111111111111111111", "positions_angstrom": [[8.225, 1.422, 14.442], [6.378, 6.634, 12.678], [2.066, 8.332, 11.389], [8.68, 8.642, 9.935], [6.433, 9.841, 16.949], [1.683, 9.349, 6.095], [9.046, 7.08, 9.722], [3.358, 4.165, 8.691], [4.925, 0.256, 5.853], [8.734, 6.423, 11.179], [9.61, 0.079, 6.28], [5.833, 0.377, 8.32], [3.016, 1.785, 11.62], [0.012, 7.313, 8.972], [5.95, 8.423, 5.524], [5.747, 9.278, 8.59], [8.791, 2.174, 10.11], [10.367, 2.636, 10.196], [7.364, 8.308, 6.368], [5.193, 1.188, 13.532], [2.105, 6.207, 7.939], [10.318, 4.295, 12.186], [8.967, 1.576, 6.102], [7.388, 9.293, 12.034], [4.511, 8.769, 7.644], [5.61, 9.046, 10.139], [7.072, 8.589, 7.951], [4.584, 9.181, 6.05], [8.568, 0.677, 10.636], [2.221, 0.422, 12.046], [1.116, 0.447, 8.4], [4.147, 2.248, 12.728], [8.209, 4.13, 6.792], [3.106, 8.949, 5.372], [8.071, 4.843, 13.236], [4.571, 8.176, 12.152], [5.184, 0.087, 12.341], [3.838, 9.526, 16.848], [8.014, 2.541, 7.024], [8.266, 6.064, 8.692], [7.954, 6.362, 12.647], [0.682, 6.831, 7.567], [0.907, 7.991, 6.489], [10.235, 9.623, 11.869], [5.78, 9.23, 11.734], [1.533, 2.036, 8.386], [8.735, 9.674, 11.164], [8.243, 2.182, 8.596], [1.98, 3.04, 11.835], [2.145, 10.183, 7.407], [6.48, 2.259, 6.616], [1.291, 9.753, 11.345], [10.131, 0.107, 7.837], [10.202, 5.732, 6.911], [6.737, 1.606, 13.785], [7.892, 6.78, 6.198], [8.597, 5.654, 7.142], [3.987, 2.076, 7.426], [8.492, 9.428, 5.96], [1.388, 4.926, 10.133], [0.745, 3.738, 11.012], [3.541, 6.518, 10.157], [8.09, 3.182, 11.172], [5.31, 1.259, 7.057], [0.48, 10.253, 5.401], [3.495, 1.88, 10.069], [3.064, 2.584, 8.624], [1.205, 10.276, 9.832], [8.631, 7.406, 13.636], [2.675, 5.5, 9.258], [3.296, 7.293, 11.584], [8.857, 3.65, 12.55], [1.804, 10.469, 18.694], [4.824, 4.957, 14.676], [1.56, 9.337, 22.645], [5.644, 8.795, 14.675], [3.36, 3.986, 19.103], [-0.189, 0.24, 20.673], [8.558, 9.337, 22.644], [4.908, 6.878, 14.039], [0.029, 9.417, 19.295], [3.31, 9.011, 24.458], [3.241, 5.198, 20.705], [6.508, 0.248, 20.774], [4.967, 0.317, 18.849], [1.555, 1.365, 22.444], [1.477, 6.584, 20.313], [3.427, 7.732, 20.472], [1.744, 2.801, 19.6], [5.059, 4.086, 22.644], [-0.13, 7.87, 20.62], [8.56, 4.089, 22.647], [5.401, 4.841, 16.66], [4.502, 0.988, 14.949], [3.308, 1.318, 24.398], [-0.192, 6.57, 24.408], [3.31, 10.45, 22.927], [-0.167, 5.329, 20.812], [6.809, 6.569, 24.403], [1.56, 4.089, 22.642], [3.277, 4.529, 16.944], [7.404, 5.147, 16.28], [5.209, 8.178, 18.614], [5.229, 6.646, 20.249], [-0.189, 3.759, 24.457], [3.526, 10.554, 20.772], [5.058, 7.865, 24.034], [-0.192, 10.452, 22.928], [8.522, 6.922, 20.423], [6.807, 3.759, 24.459], [0.626, 7.816, 13.677], [-0.192, 9.013, 24.457], [8.556, 1.365, 22.447], [8.627, 8.78, 18.966], [1.293, 1.744, 18.044], [1.074, 3.269, 16.515], [7.639, 0.963, 18.553], [6.788, 9.518, 19.106], [3.336, 9.15, 19.048], [8.558, 7.865, 24.034], [8.56, 6.616, 22.45], [3.31, 6.569, 24.406], [5.058, 2.614, 24.033], [5.056, 1.364, 22.447], [-0.192, 1.319, 24.4], [9.507, 8.61, 14.852], [6.807, 9.01, 24.458], [3.201, 8.071, 14.612], [5.056, 6.612, 22.45], [6.777, 8.025, 20.534], [8.559, 2.614, 24.033], [1.558, 7.866, 24.037], [5.701, 2.905, 16.935], [6.873, 5.538, 20.835], [-0.191, 5.204, 22.934], [5.06, 9.336, 22.642], [3.31, 5.203, 22.932], [6.809, 1.318, 24.404], [4.844, 1.179, 16.923], [6.809, 5.201, 22.932], [1.557, 6.616, 22.453], [1.559, 2.614, 24.03], [6.81, 10.452, 22.93], [3.308, 3.76, 24.457], [3.266, 6.171, 12.743], [8.842, 1.545, 17.598], [-0.269, 5.537, 16.602], [4.922, 1.075, 20.546], [1.834, 5.743, 15.252], [0.743, 8.411, 16.07], [1.492, 4.86, 16.838], [2.943, 4.19, 13.859], [4.674, 2.658, 20.041], [8.816, 10.422, 14.445], [-0.224, 2.623, 20.836], [1.605, 8.027, 18.825], [8.455, 6.046, 18.591], [8.656, 6.087, 16.931], [10.068, 0.343, 17.47], [8.288, 1.986, 15.964], [4.998, 5.288, 18.668], [1.586, 5.276, 18.552], [8.524, 7.716, 16.338], [1.664, 7.515, 14.948], [5.201, 6.928, 16.209], [3.193, 2.019, 17.531], [9.149, 2.383, 13.502], [5.271, 8.699, 16.343], [9.767, 2.666, 18.483]]}, "run_times": ["melt and quench of 2 cells with the learned potential PET-MAD, 64 runs (169 atoms): 3,159 to 12,857 s each on 4 vCPUs (AMD EPYC, Intel Xeon).", "r²SCAN relaxation, 128 runs (169 atoms): 112 to 1,063 s each on 16 vCPUs (AMD EPYC, Intel Xeon).", "HSE06 single point, 4 runs (169 atoms): 953 to 1,256 s each on 16 vCPUs (AMD EPYC, Intel Xeon)."]}